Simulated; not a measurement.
{"formula": "Cu2InBSe4", "space_group": "I-4", "property": "elastic stiffness", "method": {"name": "r²SCAN, from the stresses under strains of about 1% with the atoms relaxed, at 0 K", "program": "dft", "known_error": "In our tests of r²SCAN on semiconductors and insulators without moments, the bulk modulus was typically 6% from the measured one (167 crystals), and the shear modulus 4%, mostly too high (57)."}, "notes": ["The constants are the independent ones, in Voigt's notation, with x along a and y in the plane of a and b.", "The first three moduli are a polycrystal's, as Hill's means of Reuss's and Voigt's bounds, and they give the sound speeds and the Debye temperature. The hydrostatic bulk modulus is a single crystal's, in the limit of zero pressure. The minimum conductivity is Cahill's estimate of what vibrations alone would carry in the same solid fully disordered, at high temperature, and isn't the crystal's.", "An elastically stable crystal can still have unstable vibrations.", "The remaining notes are on the crystal's structure and ground state.", "r²SCAN puts Cu's and Ag's filled d levels too high, so such a compound's gap is typically 0.6 to 1.1 eV too narrow, and can close."], "structure": {"cell": {"a": 5.515, "c": 10.827}, "sites": [["Cu", "2a", 0, 0, 0], ["Cu", "2c", 0, 0.5, 0.25], ["In", "2b", 0, 0, 0.5], ["B", "2d", 0, 0.5, 0.75], ["Se", "8g", 0.2059, 0.2615, 0.8579]], "relaxed_in": "r²SCAN", "starting_structure": "a calculated one from the Open Quantum Materials Database"}, "values": {"bulk_modulus_GPa": 75.1, "shear_modulus_GPa": 32.3, "young_modulus_GPa": 84.8, "poisson_ratio": 0.31, "elastically_stable": true, "elastic_constants_GPa": {"C11": 103, "C12": 56.7, "C13": 62.4, "C33": 106, "C44": 42.6, "C66": 40.8, "C16": -1.9}, "density_g_per_cm3": 5.73, "hydrostatic_bulk_modulus_GPa": 75.0, "bulk_modulus_bounds_GPa": [75.0, 75.2], "shear_modulus_bounds_GPa": [30.7, 34.0], "universal_anisotropy_index": 0.55, "bulk_over_shear_modulus": 2.32, "young_moduli_along_x_y_z_GPa": [60.7, 60.7, 57.9], "linear_compressibilities_along_x_y_z_per_TPa": [4.76, 4.76, 3.82], "longitudinal_sound_speed_km_per_s": 4.54, "transverse_sound_speed_km_per_s": 2.37, "mean_sound_speed_km_per_s": 2.66, "debye_temperature_K": 289, "minimum_lattice_thermal_conductivity_W_per_m_K": 0.69}, "ground_state": {"method": "r²SCAN", "program": "dft", "energy_above_hull_meV_per_atom": 51, "magnetic_order": "none"}, "run_times": {"this_property": ["r²SCAN relaxation in a fixed cell for the elastic constants, 2 runs (8 atoms, 432 k-points): 29 s (4 steps) and 46 s (5 steps) on 16 vCPUs (AMD EPYC).", "r²SCAN relaxation in a fixed cell for the elastic constants, 3 runs (8 atoms, 432 k-points): from 37 s (2 steps) to 3.2 min (5 steps) on 4 vCPUs, summing to 5.7 min.", "Together these used 43 vCPU-minutes."]}}